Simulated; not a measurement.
{"material": "amorphous Al₇₃Mg₂₇ oxide", "family": "amorphous high-κ oxides", "design": {"base": "Al", "second": "Mg", "second_percent": 27, "third": null, "third_percent": 0, "fourth": null, "fourth_percent": 0, "nitrogen": 0}, "nominal_atomic_percent": {"Al": 30.87, "Mg": 11.42, "O": 57.72}, "method": "One cell of this glass, which learned potentials quenched from the melt and DFT then relaxed. One cell's values scatter about the glass's. Springs kept the hot anions from pairing. So fast a quench leaves more disorder than a real glass has, and the composition may really crystallise or unmix. VASP then calculated the cells in r²SCAN+rVV10 at one k-point, without spin. A cell counts as relaxed if no force is over 0.15 eV/Å. A learned potential proposes how the ions follow a strain or a field, and directions in which it slides are pinned. That can leave one cell's modulus a fifth too high. The moduli are Voigt's averages, an upper bound. Neighbours are counted within 1.32 times the cation's usual distance to its three nearest anions, and their means are over the cations. The mean bond length averages each kind of bond's median. The formation energy is from the elements' crystals and molecules, whose runs had their own cutoff and k-meshes, with no correction. The electrons' responses are plain r²SCAN's. The spectrum is of independent electrons on a finer mesh, with the empty bands raised by HSE06's shift. Tauc's line is fitted where α is 30,000 to 200,000 per cm, and no gap is given where it ends well below the cells' lowest transitions. The index is at 633 nm, from ε∞ in a finite field, with that spectrum's dispersion.", "check_against_measurements": {"summary": "Against measurements on dense films and bulk glasses of oxides and oxynitrides, this method's mean error, and its root-mean-square error in a change, were: density 1% low and 5% (45 cases); Young's modulus 18% low and 21% (29 cases); index 1% high and 3% (34 cases); dielectric constant κ 3% low and 37% (76 cases); Tauc gap 13% low and 23% (31 cases, and 1 with no value). Over amorphous materials of all sorts, they were 1% high and 2% for 50 bond lengths, and 1% high and 13% for 53 coordination numbers. No formation energy or thermal conductivity was compared.", "properties": {"density": {"bar": "met", "least_change_taken_as_resolved": "12%"}, "Young's modulus": {"bar": "missed, with an error in a change of 21% (23% among films), against a bar of 11% and 64% for predicting no change", "least_change_taken_as_resolved": "26%"}, "refractive index": {"bar": "missed, with an error in a change of 4.1% among films, against a bar of 3.5% and 19% for predicting no change", "least_change_taken_as_resolved": "7%"}, "dielectric constant κ": {"bar": "missed, with an error in a change of 37% (45% among films), against a bar of 15% and 90% for predicting no change", "least_change_taken_as_resolved": "57%"}, "Tauc gap": {"bar": "missed, with an error in a change of 23%, against a bar of 9% and 39% for predicting no change", "least_change_taken_as_resolved": "26%"}, "mean bond length": {"bar": "missed, with an error in a change of 2.7% among films, against a bar of 2% and 22% for predicting no change", "least_change_taken_as_resolved": "4%"}, "mean coordination number": {"bar": "missed, with an error in a change of 13% (15% among films), against a bar of 10% and 69% for predicting no change", "least_change_taken_as_resolved": "17%"}}}, "atoms_in_the_cell": {"Al": 30, "Mg": 12, "O": 57}, "density_g_per_cm3": 3.274, "youngs_modulus_gpa": 164.371, "mean_coordination": 4.905, "mean_bond_length_angstrom": 1.892, "formation_energy_ev_per_atom": -3.178, "bulk_modulus_gpa": 120.502, "shear_modulus_gpa": 64.578, "failures": [], "structure_from_the_learned_potential": {"cubic_cell_side_angstrom": 10.081, "positions_angstrom": {"Al": [[0.788, 8.609, 0.036], [5.591, 1.017, 9.65], [0.019, 1.118, 5.828], [3.471, 9.652, 1.187], [6.353, 2.362, 1.859], [2.036, 7.804, 2.875], [0.283, 3.319, 8.285], [7.592, 4.64, 8.181], [9.888, 6.028, 8.883], [6.634, 5.175, 3.017], [0.506, 8.859, 7.301], [3.201, 2.47, 1.164], [5.516, 0.089, 7.066], [5.274, 7.938, 10.025], [7.947, 7.681, 6.685], [1.868, 1.45, 3.422], [2.613, 4.664, 8.693], [3.018, 7.708, 7.461], [1.035, 4.047, 3.925], [8.147, 6.844, 0.722], [5.193, 6.238, 7.528], [4.385, 6.598, 2.023], [4.698, 0.817, 3.931], [5.149, 4.329, 0.17], [8.929, 1.324, 3.058], [0.485, 1.302, 0.475], [9.615, 8.711, 4.112], [6.184, 2.891, 5.098], [5.342, 3.22, 7.573], [2.41, 9.563, 5.451]], "Mg": [[4.944, 8.058, 4.894], [8.726, 3.593, 5.774], [9.241, 6.038, 3.685], [1.241, 5.956, 6.024], [4.173, 5.186, 4.906], [2.702, 2.874, 5.882], [8.983, 3.903, 1.052], [1.718, 4.888, 1.36], [6.749, 9.218, 2.08], [8.608, 0.821, 8.343], [2.858, 0.57, 8.34], [7.299, 10.011, 4.987]], "O": [[3.138, 1.092, 4.784], [4.526, 7.507, 8.508], [2.105, 6.141, 7.831], [9.555, 2.198, 7.153], [6.713, 0.407, 8.402], [1.986, 3.299, 7.715], [5.594, 2.256, 3.464], [6.132, 4.162, 1.695], [4.644, 3.511, 5.853], [6.988, 3.412, 6.792], [9.958, 4.905, 5.044], [0.922, 4.783, 9.591], [2.305, 3.107, 2.586], [0.44, 1.255, 2.242], [7.836, 6.283, 2.359], [1.907, 8.846, 1.383], [9.453, 7.423, 7.739], [5.729, 9.474, 3.761], [4.605, 1.644, 8.041], [9.86, 9.996, 9.74], [2.222, 1.374, 0.095], [3.464, 0.873, 2.361], [0.772, 9.978, 4.465], [8.587, 1.635, 4.779], [9.326, 4.686, 7.673], [4.253, 6.682, 6.135], [1.625, 7.993, 6.169], [3.836, 9.35, 6.739], [8.417, 9.668, 3.183], [6.479, 8.702, 6.362], [4.439, 4.733, 8.192], [6.517, 0.749, 1.088], [1.46, 0.414, 6.834], [4.879, 2.402, 0.587], [8.292, 5.396, 9.782], [1.801, 8.663, 8.654], [6.4, 3.679, 9.107], [9.65, 2.561, 9.761], [7.139, 4.275, 4.403], [5.846, 1.144, 5.646], [9.88, 7.203, 0.28], [2.704, 6.316, 2.232], [4.586, 8.306, 1.618], [0.413, 7.484, 3.285], [6.955, 6.195, 7.428], [8.112, 2.52, 2.122], [4.371, 9.749, 9.747], [8.583, 7.583, 5.027], [0.986, 2.42, 4.735], [2.366, 4.721, 4.89], [6.991, 8.098, 0.386], [5.215, 6.16, 3.51], [0.138, 4.616, 2.462], [3.258, 4.159, 0.291], [9.118, 9.706, 6.628], [5.124, 6.129, 0.507], [3.098, 8.528, 4.066]]}}, "structure_relaxed_by_dft": {"cubic_cell_side_angstrom": 10.07, "positions_angstrom": {"Al": [[0.798, 8.594, 0.033], [5.585, 1.019, 9.639], [0.016, 1.123, 5.819], [3.475, 9.646, 1.191], [6.337, 2.366, 1.854], [2.038, 7.796, 2.872], [0.286, 3.31, 8.28], [7.588, 4.627, 8.173], [9.892, 6.019, 8.862], [6.632, 5.176, 3.019], [0.494, 8.855, 7.296], [3.195, 2.468, 1.166], [5.5, 0.084, 7.059], [5.274, 7.936, 10.004], [7.927, 7.658, 6.681], [1.862, 1.442, 3.418], [2.609, 4.649, 8.689], [3.007, 7.702, 7.453], [1.037, 4.042, 3.918], [8.147, 6.838, 0.712], [5.179, 6.226, 7.52], [4.391, 6.59, 2.016], [4.702, 0.812, 3.947], [5.139, 4.327, 0.166], [8.906, 1.332, 3.049], [0.478, 1.297, 0.475], [9.602, 8.703, 4.098], [6.199, 2.88, 5.093], [5.336, 3.212, 7.563], [2.402, 9.554, 5.445]], "Mg": [[4.938, 8.038, 4.883], [8.723, 3.603, 5.772], [9.231, 6.032, 3.678], [1.254, 5.948, 6.014], [4.171, 5.176, 4.892], [2.705, 2.874, 5.874], [8.98, 3.902, 1.041], [1.715, 4.885, 1.363], [6.737, 9.2, 2.078], [8.59, 0.826, 8.332], [2.848, 0.574, 8.33], [7.302, 9.985, 4.999]], "O": [[3.134, 1.094, 4.785], [4.509, 7.496, 8.499], [2.084, 6.133, 7.84], [9.543, 2.2, 7.144], [6.699, 0.411, 8.386], [1.987, 3.287, 7.704], [5.594, 2.249, 3.465], [6.099, 4.166, 1.708], [4.653, 3.507, 5.842], [6.987, 3.4, 6.785], [9.954, 4.911, 5.041], [0.915, 4.755, 9.585], [2.294, 3.109, 2.586], [0.433, 1.253, 2.24], [7.827, 6.282, 2.35], [1.919, 8.829, 1.377], [9.434, 7.419, 7.735], [5.73, 9.455, 3.762], [4.591, 1.643, 8.03], [9.858, 9.978, 9.715], [2.213, 1.378, 0.092], [3.455, 0.878, 2.363], [0.771, 9.971, 4.458], [8.565, 1.641, 4.772], [9.321, 4.68, 7.662], [4.23, 6.671, 6.13], [1.615, 7.985, 6.165], [3.822, 9.338, 6.731], [8.407, 9.663, 3.175], [6.461, 8.679, 6.362], [4.429, 4.721, 8.186], [6.509, 0.747, 1.089], [1.453, 0.414, 6.823], [4.87, 2.4, 0.587], [8.286, 5.39, 9.765], [1.805, 8.658, 8.64], [6.397, 3.669, 9.101], [9.628, 2.55, 9.748], [7.148, 4.271, 4.397], [5.84, 1.131, 5.639], [9.884, 7.184, 0.279], [2.709, 6.307, 2.232], [4.591, 8.297, 1.61], [0.414, 7.476, 3.277], [6.94, 6.179, 7.414], [8.097, 2.528, 2.105], [4.361, 9.744, 9.734], [8.565, 7.583, 5.02], [0.98, 2.417, 4.732], [2.369, 4.707, 4.89], [6.992, 8.09, 0.371], [5.22, 6.17, 3.512], [0.132, 4.612, 2.459], [3.255, 4.161, 0.297], [9.101, 9.709, 6.619], [5.123, 6.125, 0.495], [3.097, 8.524, 4.065]]}}, "run_times": ["melt and quench on the learned potential PET-MAD-S 1.6 (with VASP's single points, to correct its pressure), 6 runs (97 to 99 atoms): 4,698 to 5,526 s each on 4 vCPUs (AMD EPYC).", "r²SCAN+rVV10 relaxation in VASP, 6 runs (97 to 99 atoms): 175 to 290 s each on 16 vCPUs (AMD EPYC).", "r²SCAN response to a field in VASP, 4 runs (97 atoms): 629 to 926 s each on 16 vCPUs (AMD EPYC).", "r²SCAN+rVV10 force constants in VASP, 4 runs (97 atoms): 505 to 742 s each on 16 vCPUs (AMD EPYC).", "r²SCAN+rVV10 elastic constants in VASP, 6 runs (97 to 99 atoms): 502 to 2,207 s each on 16 vCPUs (AMD EPYC).", "HSE06 levels in VASP, 4 runs (97 atoms): 122 to 129 s each on 16 vCPUs (AMD EPYC).", "r²SCAN optical spectrum in VASP, 4 runs (97 atoms): 260 to 531 s each on 16 vCPUs (AMD EPYC, Intel Xeon)."]}